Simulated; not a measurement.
{"formula": "C12H11ClO4S", "space_group": "P-1", "property": "electric field gradients and quadrupole couplings", "method": {"name": "r²SCAN+rVV10", "program": "dft", "known_error": "In our tests on 74 crystals, 83 quadrupole couplings of various elements lay typically 10% from the measured ones, and within 25% four times in five, though small ones can be far off."}, "notes": ["The gradients are for atoms at rest. Vzz is the tensor's principal value of largest size. A coupling is the size of eQVzz/h, for the isotope's tabulated quadrupole moment Q (Stone, IAEA, INDC(NDS)-0833, 2021). A site's number counts its element's sites in the structure's order.", "Our tests had no ²H. Where water or a CH₃, NH₃ or NH₄ group turns, a measured coupling is an average, and can be far smaller.", "The remaining notes are on the crystal's structure and ground state.", "In a crystal of molecules, the gap in r²SCAN+rVV10 was typically 35 to 45% narrower than by G₀W₀ in our tests."], "caution": "Some of these results are doubtful; see the notes after them.", "structure": {"cell": {"a": 7.778, "b": 8.409, "c": 10.131, "alpha": 79.4, "beta": 78.88, "gamma": 67.45}, "sites": [["C", "2i", -0.01, 0.279, 0.0567], ["C", "2i", 0.0034, 0.8768, 0.2634], ["C", "2i", 0.0143, 0.71, 0.4891], ["C", "2i", 0.0551, 0.2338, 0.6355], ["C", "2i", 0.1365, 0.9345, 0.2917], ["C", "2i", 0.1487, 0.7662, 0.5168], ["C", "2i", 0.2046, 0.8791, 0.4169], ["C", "2i", 0.2323, 0.0473, 0.2198], ["C", "2i", 0.3464, 0.0541, 0.3033], ["C", "2i", 0.4017, 0.3345, 0.2311], ["C", "2i", 0.4882, 0.5795, 0.1521], ["C", "2i", 0.4797, 0.1448, 0.286], ["H", "2i", 0.0328, 0.63, 0.8719], ["H", "2i", 0.0318, 0.6527, 0.0448], ["H", "2i", 0.0385, 0.3749, 0.4351], ["H", "2i", 0.0535, 0.0833, 0.8318], ["H", "2i", 0.1006, 0.7968, 0.9118], ["H", "2i", 0.2039, 0.725, 0.6129], ["H", "2i", 0.4267, 0.6571, 0.2361], ["H", "2i", 0.387, 0.6164, 0.081], ["H", "2i", 0.3968, 0.9171, 0.7856], ["H", "2i", 0.3821, 0.4033, 0.8976], ["H", "2i", 0.4711, 0.8671, 0.6175], ["O", "2i", 0.2517, 0.9896, 0.9737], ["O", "2i", 0.2409, 0.4186, 0.2123], ["O", "2i", 0.3307, 0.9538, 0.4242], ["O", "2i", 0.46, 0.602, 0.796], ["S", "2i", 0.2329, 0.1355, 0.0485], ["Cl", "2i", 0.226, 0.3049, 0.6655]], "relaxed_in": "r²SCAN+rVV10", "starting_structure": "a measured one from the Crystallography Open Database"}, "values": {"sites": {"C1": {"Vzz_1e21_V_per_m2": 2.19, "asymmetry": 0.12}, "C2": {"Vzz_1e21_V_per_m2": 2.37, "asymmetry": 0.45}, "C3": {"Vzz_1e21_V_per_m2": 2.31, "asymmetry": 0.33}, "C4": {"Vzz_1e21_V_per_m2": -3.44, "asymmetry": 0.91}, "C5": {"Vzz_1e21_V_per_m2": 1.92, "asymmetry": 0.58}, "C6": {"Vzz_1e21_V_per_m2": 2.27, "asymmetry": 0.19}, "C7": {"Vzz_1e21_V_per_m2": -3.4, "asymmetry": 0.82}, "C8": {"Vzz_1e21_V_per_m2": 1.03, "asymmetry": 0.81}, "C9": {"Vzz_1e21_V_per_m2": -3.44, "asymmetry": 0.52}, "C10": {"Vzz_1e21_V_per_m2": 3.47, "asymmetry": 0.97}, "C11": {"Vzz_1e21_V_per_m2": 5.1, "asymmetry": 0.06}, "C12": {"Vzz_1e21_V_per_m2": 1.39, "asymmetry": 0.87}, "H1": {"Vzz_1e21_V_per_m2": 2.77, "asymmetry": 0.02, "isotope": "2H", "quadrupole_coupling_size_MHz": 0.192, "highest_NQR_line_MHz": 0.145}, "H2": {"Vzz_1e21_V_per_m2": 2.72, "asymmetry": 0.03, "isotope": "2H", "quadrupole_coupling_size_MHz": 0.188, "highest_NQR_line_MHz": 0.142}, "H3": {"Vzz_1e21_V_per_m2": 2.84, "asymmetry": 0.07, "isotope": "2H", "quadrupole_coupling_size_MHz": 0.196, "highest_NQR_line_MHz": 0.151}, "H4": {"Vzz_1e21_V_per_m2": 2.7, "asymmetry": 0.07, "isotope": "2H", "quadrupole_coupling_size_MHz": 0.187, "highest_NQR_line_MHz": 0.143}, "H5": {"Vzz_1e21_V_per_m2": 2.75, "asymmetry": 0.04, "isotope": "2H", "quadrupole_coupling_size_MHz": 0.19, "highest_NQR_line_MHz": 0.144}, "H6": {"Vzz_1e21_V_per_m2": 2.86, "asymmetry": 0.07, "isotope": "2H", "quadrupole_coupling_size_MHz": 0.198, "highest_NQR_line_MHz": 0.152}, "H7": {"Vzz_1e21_V_per_m2": 2.76, "asymmetry": 0.09, "isotope": "2H", "quadrupole_coupling_size_MHz": 0.191, "highest_NQR_line_MHz": 0.147}, "H8": {"Vzz_1e21_V_per_m2": 2.75, "asymmetry": 0.08, "isotope": "2H", "quadrupole_coupling_size_MHz": 0.19, "highest_NQR_line_MHz": 0.147}, "H9": {"Vzz_1e21_V_per_m2": 2.47, "asymmetry": 0.06, "isotope": "2H", "quadrupole_coupling_size_MHz": 0.171, "highest_NQR_line_MHz": 0.131}, "H10": {"Vzz_1e21_V_per_m2": 2.79, "asymmetry": 0.09, "isotope": "2H", "quadrupole_coupling_size_MHz": 0.193, "highest_NQR_line_MHz": 0.149}, "H11": {"Vzz_1e21_V_per_m2": 2.67, "asymmetry": 0.07, "isotope": "2H", "quadrupole_coupling_size_MHz": 0.185, "highest_NQR_line_MHz": 0.142}, "O1": {"Vzz_1e21_V_per_m2": 16.6, "asymmetry": 0.26, "isotope": "17O", "quadrupole_coupling_size_MHz": 10.3, "highest_NQR_line_MHz": 3.04}, "O2": {"Vzz_1e21_V_per_m2": -14.9, "asymmetry": 0.03, "isotope": "17O", "quadrupole_coupling_size_MHz": 9.2, "highest_NQR_line_MHz": 2.76}, "O3": {"Vzz_1e21_V_per_m2": 14.3, "asymmetry": 0.35, "isotope": "17O", "quadrupole_coupling_size_MHz": 8.87, "highest_NQR_line_MHz": 2.6}, "O4": {"Vzz_1e21_V_per_m2": 15.6, "asymmetry": 0.38, "isotope": "17O", "quadrupole_coupling_size_MHz": 9.64, "highest_NQR_line_MHz": 2.82}, "S": {"Vzz_1e21_V_per_m2": -20.2, "asymmetry": 0.23, "isotope": "33S", "quadrupole_coupling_size_MHz": 33.9, "highest_NQR_line_MHz": 17.1}, "Cl": {"Vzz_1e21_V_per_m2": 34.7, "asymmetry": 0.1, "Vzz_axis": "towards a neighbouring C", "isotope": "35Cl", "quadrupole_coupling_size_MHz": 68.5, "highest_NQR_line_MHz": 34.3}}}, "ground_state": {"method": "r²SCAN+rVV10", "program": "dft", "energy_above_hull_meV_per_atom": 266, "magnetic_order": "none"}, "notes_on_the_results": {"notes": ["By Löwdin's projections, Cl's p orbital along the axis of Vzz holds 1.29 electrons, and the two across it 1.94 each on average. These counts move charge from anions to cations, so they compare only between sites with like neighbours, and to about 0.03 electron. In our tests such counts followed large changes of a gradient, but not always those of about 10%.", "Where the asymmetry is near 1, Vzz's sign and axis say little.", "The remaining notes are on the crystal's structure and ground state.", "The crystal's relaxation moved far from the starting structure.", "Its volume ends 9% smaller than in the measured structure from which it began. The calculation leaves out thermal and zero-point expansion."]}, "run_times": {"this_property": ["r²SCAN+rVV10 single point with electric field gradients (58 atoms, 80 k-points): 50 s on 16 vCPUs (Intel Xeon).", "r²SCAN+rVV10 single point (58 atoms, 80 k-points): 44 s on 16 vCPUs (AMD EPYC).", "Together these used 25 vCPU-minutes."]}}